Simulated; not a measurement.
{"formula": "LuRh", "space_group": "Pm-3m", "property": "plasma frequency and Fermi velocity", "method": {"name": "r²SCAN", "program": "The DFT code and BoltzTraP2 26.3.1", "known_error": "In our tests on 28 metals, its plasma frequencies missed the measured ones by 13% in the median and were mostly too high, most of all in the magnets Fe and FeSn, at 1.7 and 2.6 times the measured."}, "notes": ["BoltzTraP2 interpolated the bands from 8990 irreducible k-points. The sums over the Fermi surface are at 300 K, without spin–orbit coupling. The plasma frequency is Drude's, unscreened. All electrons are taken to have one mean free path λ, which isn't calculated. Correlations that make electrons heavier are left out."], "values": {"plasma_frequency_eV": 4.98, "rms_fermi_velocity_1e5_m_per_s": 7.3, "resistivity_times_mean_free_path_1e-16_ohm_m2": 15.0}, "structure": {"cell": {"a": 3.333}, "sites": [["Lu", "1a", 0, 0, 0], ["Rh", "1b", 0.5, 0.5, 0.5]], "relaxed_in": "r²SCAN", "starting_structure": "a measured one from the Crystallography Open Database"}, "ground_state": {"method": "r²SCAN", "program": "dft", "energy_above_hull_meV_per_atom": 0, "magnetic_order": "none"}, "notes_on_the_results": {"notes": ["On their own k-mesh, these sums have 0.33 states per eV and atom at the Fermi level."]}, "run_times": {"this_property": ["r²SCAN single point with band energies, 15 runs (2 atoms, 1,372 k-points): from 6 s (bands at 85 k-points) to 17 s (bands at 2,248 k-points) on 4 vCPUs (AMD EPYC), summing to 2.6 min.", "BoltzTraP2, band interpolation and Boltzmann transport, 4 runs (2 atoms, 3 bands): from 7 s (85 irreducible k-points) to 29 s (1,240 irreducible k-points) on 4 vCPUs (AMD EPYC), summing to 58 s.", "BoltzTraP2, band interpolation and Boltzmann transport, 2 runs (2 atoms, 3 bands): 1.8 min (3,311 irreducible k-points) and 15 min (8,990 irreducible k-points) on 32 vCPUs (AMD EPYC).", "Together these used 9.3 vCPU-hours."]}}